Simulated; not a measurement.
{"formula": "Ba2ScTaO6", "space_group": "Fm-3m", "property": "point defect", "of": {"defect": "La on Ba's site"}, "method": {"name": "HSE06 supercell at one k-point, with the atoms held where r²SCAN left them after a search in PBEsol, and corrected for its size", "program": "VASP 6.6.1, with our DFT code for the band gap and the permittivities, and pydefect 0.10.1 for the correction"}, "notes": ["Charges from +1 to −1 were calculated, in a supercell of 60 atoms whose images lie 10.1 Å apart. There, at one mean-value k-point, away from Γ, VASP relaxed nine defect structures with PBEsol, and then, with r²SCAN, the best at each charge that the defect held. A relaxation stops, often at its first step in the second functional, once it is predicted to gain under 4 meV more in the first or 8 meV in the second, and that gain is counted. One that runs out of steps may have up to 50 meV left. The size correction (after Kumagai and Oba) uses a static permittivity of 38.", "Only the nearest neighbours are listed, so longer bonds may be left out.", "In such a compound of Ta, HSE06's gap may be too wide as well as too narrow, and the levels' depths err with it.", "The remaining notes are on the crystal's structure and ground state.", "In a wide-gap oxide of Ti, V, Nb, Ta, Mo or W, the gap in r²SCAN is typically 0 to 15% below the measured edge of absorption, by our tests."], "caution": "Some of these results are doubtful; see the notes after them.", "structure": {"cell": {"a": 8.237}, "sites": [["Ba", "8c", 0.25, 0.25, 0.25], ["Sc", "4a", 0, 0, 0], ["Ta", "4b", 0.5, 0.5, 0.5], ["O", "24e", 0.2574, 0, 0]], "relaxed_in": "r²SCAN", "starting_structure": "a calculated one from the Materials Project"}, "values": {"host_band_gap_eV": 4.66, "stable_charges": null, "transition_levels": [{"charges": "+1/0", "above_valence_band_eV": null, "below_conduction_band_eV": null}]}, "ground_state": {"method": "r²SCAN", "program": "our DFT code", "energy_above_hull_meV_per_atom": 0, "magnetic_order": "none"}, "notes_on_the_results": {"notes": ["VASP then ran HSE06 on two of the defect's structures and on the perfect cell, with the atoms held. Those are the states that were stable in r²SCAN or might become so, with any other spin that lay lowest in PBEsol but that neither of the two could hold, and the hybrid hasn't tested any other charge. The valence-band top is the perfect cell's highest level, moved by r²SCAN's step from its k-point to the true top, and the gap of 4.7 eV is HSE06's by our DFT code. These values leave out spin–orbit coupling, which narrows the ground state's gap by 0.07 eV.", "The study in r²SCAN has these doubts. At a charge of 0 the electron settles on La, whose empty 4f levels r²SCAN puts too low, so that charge's energy and levels aren't settled. The hybrid ran only on its structures, so a level beside a charge of 0 isn't settled here either.", "As the Fermi level rises through the gap, the defect's charge seems to go from +1 to 0. (+1/0) is shallow: no deeper state of its electron was found, and a hydrogen-like model with a calculated band mass of 0.84 free-electron masses binds it by under 0.01 eV. No negative state was found to be stable in the gap (but no starting structure put a second electron into the first one's distortion).", "Counting from the valence-band top, the study from r²SCAN's energies, in the same gap, has (+1/0) at 4.44 eV. That study's energy at a charge of 0 isn't plain r²SCAN's, whose self-interaction tends to spread a carrier. The trapped electron's energy is taken from its orbital, as calculated in the same structure without that carrier. Not all of that study's levels are settled.", "At a charge of +1, it has 12 O at 2.76 to 2.87 Å, where Ba had 12 O at 2.91 Å.", "At a charge of 0, HSE06 leaves a force of 0.9 eV/Å, net of any in the perfect cell, on an atom of a localised state that misses being stable by 0.46 eV, so that state might gain up to some tenths of an eV by relaxing.", "Where La has a partly filled d or f shell, its levels are less sure, since its structures and spins come from semilocal functionals, and a hybrid too can misplace such a shell. At a charge of −1 the extra electrons spread widely from each of the search's usual starting structures that settled in PBEsol, whose conduction band lies too low. So three distorted starting structures were relaxed again at a k-point where that band lies 0.13 eV higher. None gave a settled structure with those electrons localised in the gap. A DX centre isn't ruled out."], "on_the_method": {"known_error": "Twenty donors' levels were 0.13 eV from measured ones on average, but the eight deeper than 0.1 eV were 0.3 off and the worst 1.2."}}, "run_times": {"this_property": ["Our DFT code, HSE06 single point (10 atoms, 4×4×4 k-mesh): 11 s on 16 vCPUs (AMD EPYC).", "Our DFT code, r²SCAN single point with band energies (10 atoms, 5×5×5 k-mesh, bands at 4 k-points): 7 s on 4 vCPUs (AMD EPYC).", "Our DFT code, r²SCAN DFPT Γ-point phonons, permittivity and Born charges with their ground state (10 atoms, 4×4×4 k-mesh, further k-points of its own for the field's response): 33 s on 4 vCPUs (AMD EPYC).", "pydefect, finite-size charge corrections, 14 runs: 2 to 4 s each on 4 vCPUs, summing to 44 s.", "Its runs, timed or not, include those on the perfect crystal, and the semilocal search for the defect's structures."]}}